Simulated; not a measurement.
{"step": "O–H + H′₂ → O–H′ + HH′", "site": "a dangling bond on O, backed by two Al", "place": "1.7 Å into the amorphous Al₂O₃ from interface 1, monolayer MoS₂ under amorphous Al₂O₃", "stack": "amorphous Al₂O₃ on monolayer MoS₂", "series": ["the step X–H + H′₂ → X–H′ + HH′ (X is the site's own atom), at the dangling bonds in a stack of amorphous Al₂O₃ on monolayer MoS₂"], "model": "The clean cell has 210 atoms and is 12.7 × 11.0 Å in the plane. It repeats 6 Å of monolayer MoS₂ and 13 Å of amorphous Al₂O₃, with no vacuum. The periodic stack alternates unstrained monolayer MoS₂ with amorphous Al₂O₃, whose outermost O atoms are 11 Å apart, across van der Waals gaps. The oxide's faces have 2.9 hydroxyl groups per nm². The oxide was melted and quenched alone, between flat walls, on the learned potential NEP89, and then annealed on the learned potential PET-MAD, while a restraint kept the film from polarising along the normal. This one was chosen from 8 that r²SCAN+rVV10 relaxed, by their energies, gaps, built-in fields and odd coordinations. r²SCAN+rVV10 aged it by keeping whichever of 168 local disturbances lowered it, and relaxed its atoms and its period. It is one model of many possible local structures. The disorder of so small a cell leaves a built-in field of about 0.4 V/nm in the film, in HSE06, which shifts its levels with depth.", "method": "Plane-wave PAW DFT in our DFT code, with waves that fade out about a cutoff of 510 eV and end at 561, the one k-point (¼, ¼, ¼) and 0.01 eV of Gaussian smearing. A model of springs sketched routes for this step, with its possible partners and the sides from which they meet. PET-MAD and another learned potential followed those, and proposed 2 routes. The meta-GGA r²SCAN took a single point at each one's top, and relaxed the ends of each, with all atoms free in a fixed lattice. It ran a climbing-image nudged elastic band of five inner images on 2 of them, and the one with about the lowest top is given, with a preference for the named bonds and for low ends. That path dipped under an end, so it was run again from the dip. The screened hybrid HSE06 then relaxed that route's ends and band again. The values in the double range-separated hybrid HISS are single points on HSE06's structures. The values in the GGA RPBE are single points on r²SCAN's structures. In this stack r²SCAN has rVV10 and HSE06 has D3(BJ), and the others have no dispersion. The periodic images of each stage's fitted dipole are removed by this study's own model of layered dielectrics. In the model that corrects for periodic images, the sheet has its bulk crystal's permittivities over one layer's spacing, and a further 0.6 Å of vacuum, with smoothed edges, parts it from the insulator on each side. That width was fitted to the far atoms' potentials in 58 charged states of such stacks with glasses, and in five with h-BN. Every functional's start, top and end were solved with a search for lower electronic states. This is one step at one site of one model, and another mechanism can be lower. The energies have no vibrations, tunnelling or temperature.", "known_errors": "Against 10 measured activation energies of H₂'s reaction with dangling bonds and of the H's loss, with zero-point terms, HSE06 was 0.35 eV off on average (16% of their size). That missed our marks, but beat predicting no change between like cases. The others' mean misses were: HISS 0.36 eV (17%), r²SCAN 0.39 eV (18%). At the Si and Ge of a channel, its barriers counted from H₂ in the gas were on average 0.33 eV too low (21%), and its energies to free an H atom 0.48 eV too high (18%). Some of the measured barriers count from H₂ dissolved in the oxide, which could move that first error by 0.1 eV (6%) either way. Those are all in Si, SiGe, SiC or SiO₂, and no other material's, passivant's or step's energy was checked. In 162 cases drawn at random, a wider search from another seed found a top over 0.1 eV lower in r²SCAN for 11, by up to 1.05 eV (65% of its barrier). In 124 cases, VASP's r²SCAN barrier on the same structures differed by 0.01 eV on average (0.9%).", "notes": ["In HSE06 and r²SCAN the program warned that an end may lie above its minimum, which would make the barrier from it too low.", "In HSE06 the path dips at least 0.10 eV under its start on that side of the top, so the barrier from that dip is higher.", "In r²SCAN the path passes a well of at least 0.22 eV, so it is more than one step, and only one of its tops was climbed.", "In r²SCAN the path dips at least 0.16 eV under its start on that side of the top, so the barrier from that dip is higher.", "The two paths differ in whether Al64–O137, Al49–O129 and Al99–O135 change, so some of the functionals' spread may come from that."], "conventions": "The reaction energy is the end's less the start's. Each is this route's own local minimum, with the reactants or the products side by side, and their lowest form can lie well under it. Atoms keep their numbers in the clean stack, but for added ones and the site's own H, which follow those, and z runs across the layers. Each near atom is given in one periodic image, so a bond may cross the cell's edge. An IAO charge is an atom's charge in our DFT code's intrinsic atomic orbitals.", "bonds_in_HSE06": {"broken": ["Al64–O137", "O199–H211", "H212–H213"], "formed": ["Al49–O129", "Al99–O135", "O199–H212", "H211–H213"]}, "barrier_eV": {"HSE06": 1.0, "HISS": 1.15, "r²SCAN": 0.98, "RPBE": 0.98}, "reverse_barrier_eV": {"HSE06": 1.14, "HISS": 1.27, "r²SCAN": 1.15, "RPBE": 1.05}, "reaction_energy_eV": {"HSE06": -0.14, "HISS": -0.11, "r²SCAN": -0.17, "RPBE": -0.07}, "eV over the neutral passivated site alone and H₂ in the gas": {"start": {"HSE06": 0.11, "HISS": 0.25, "r²SCAN": 0.16, "RPBE": 0.51}, "top": {"HSE06": 1.11, "HISS": 1.4, "r²SCAN": 1.14, "RPBE": 1.49}, "end": {"HSE06": -0.04, "HISS": 0.13, "r²SCAN": -0.01, "RPBE": 0.44}}, "agreement_of_the_functionals": {"spread_of_the_barrier": "0.17 eV, or 17% of HSE06's barrier", "all_give_the_reaction_energy_one_sign": true}, "paths": {"HSE06": {"distance_along_it_angstrom": [0.0, 2.4, 5.47, 6.12, 8.99, 12.8, 15.71], "uncorrected_energy_eV": [0.0, 0.04, -0.1, -0.07, 1.01, 0.4, -0.14], "lengths_angstrom": {"Al49–O129": [2.5, 2.47, 2.42, 2.38, 2.59, 2.63, 2.19], "Al64–O137": [2.19, 2.27, 2.35, 2.37, 2.13, 2.59, 2.51], "Al99–O135": [2.77, 2.71, 2.61, 2.55, 2.85, 2.7, 2.11], "O199–H211": [0.96, 0.96, 0.96, 0.96, 1.19, 2.7, 2.84], "O199–H212": [2.67, 2.48, 2.84, 2.68, 2.28, 2.53, 0.96], "H211–H213": [1.77, 1.96, 2.8, 2.73, 1.05, 0.75, 0.75], "H212–H213": [0.75, 0.75, 0.75, 0.75, 1.22, 2.62, 3.58]}}, "r²SCAN": {"distance_along_it_angstrom": [0.0, 2.52, 5.99, 9.51, 12.03, 14.41, 16.94], "uncorrected_energy_eV": [0.0, 0.06, -0.16, 0.98, 0.46, 0.39, -0.17], "lengths_angstrom": {"O199–H211": [0.96, 0.96, 0.96, 1.2, 2.45, 2.72, 2.8], "O199–H212": [2.67, 2.47, 2.77, 2.28, 2.58, 2.27, 0.96], "H211–H213": [1.82, 1.98, 3.42, 1.04, 0.75, 0.75, 0.75], "H212–H213": [0.75, 0.75, 0.75, 1.19, 2.09, 2.51, 3.43]}}}, "hydrogen's_vibrations_in_r²SCAN": {"moving_atoms_with_all_others_held": ["H211", "H212", "H213"], "harmonic_modes_per_cm": {"start": [272, 394, 473, 496, 516, 645, 907, 3671, 4249], "top": ["1073i", 362, 991, 1115, 1251, 1310, 1527, 1600, 1870], "end": [231, 303, 315, 368, 488, 579, 857, 3692, 4325]}, "zero_point_energy_to_add_eV": {"barrier": {"H": -0.099, "D": -0.07}, "reverse_barrier": {"H": -0.07, "D": -0.05}, "reaction_energy": {"H": -0.029, "D": -0.02}}}, "rates": {"about": "Estimates as (kT/h) exp(−barrier/kT), with any zero-point term above, and with no entropy or tunnelling. They are for atoms that already lie as at that end, so the supply of a reactant isn't in them. A barrier under 0.15 eV has none, nor has a path with no top between its ends, or an end that is held or that lies over a dip. The isotope ratio is from the harmonic partition functions of the modes above. An error of 0.1 eV is a factor of 18 at 125 °C, and of 6 at 400 °C.", "forward at 125 °C": {"log10_per_second": {"HSE06": 1.5, "HISS": -0.4}, "spread_in_decades": 1.9, "rate_over_that_with_D_for_every_moving_H": 4.4}, "forward at 400 °C": {"log10_per_second": {"HSE06": 6.4, "HISS": 5.3}, "spread_in_decades": 1.1, "rate_over_that_with_D_for_every_moving_H": 3.2}, "reverse at 125 °C": {"log10_per_second": {"HSE06": -0.6, "HISS": -2.3, "r²SCAN": -0.8, "RPBE": 0.5}, "spread_in_decades": 2.8, "rate_over_that_with_D_for_every_moving_H": 4.1}, "reverse at 400 °C": {"log10_per_second": {"HSE06": 5.1, "HISS": 4.2, "r²SCAN": 5.1, "RPBE": 5.8}, "spread_in_decades": 1.6, "rate_over_that_with_D_for_every_moving_H": 3.1}}, "electrons_in_HSE06": {"gap of monolayer MoS₂, eV": 2.12, "start": {"iao_charges": {"H211": 0.4, "H212": 0.05, "H213": -0.05, "O199": -0.78}}, "top": {"iao_charges": {"H211": 0.26, "H212": 0.31, "H213": -0.29, "O199": -0.86}, "localised orbitals over the valence edge of monolayer MoS₂": [{"eV": 0.27, "spin": "both", "filling": 1.0, "largest_shares": {"H213": 0.21, "O199": 0.1, "H211": 0.05, "S33": 0.04}}]}, "end": {"iao_charges": {"H211": 0.03, "H212": 0.41, "H213": 0.01, "O199": -0.79}}}, "ends_in_HSE06": {"start": [{"atom": "H211", "bonds_angstrom": {"O199": 0.959}}, {"atom": "H212", "bonds_angstrom": {"H213": 0.75}}, {"atom": "H213", "bonds_angstrom": {"H212": 0.75}}, {"atom": "O199", "bonds_angstrom": {"H211": 0.959, "Al49": 1.794, "Al64": 1.872}, "bond_angles_degrees": [114.9, 115.2, 119.7]}], "end": [{"atom": "H211", "bonds_angstrom": {"H213": 0.746}}, {"atom": "H212", "bonds_angstrom": {"O199": 0.956}}, {"atom": "H213", "bonds_angstrom": {"H211": 0.746}}, {"atom": "O199", "bonds_angstrom": {"H212": 0.956, "Al49": 1.815, "Al64": 1.835}, "bond_angles_degrees": [106.7, 125.1, 127.0]}]}, "near_atoms_in_HSE06_angstrom": {"start": {"H213": [-1.71, -1.06, -0.01], "H211": [-0.08, -1.51, 0.52], "H212": [-1.66, -0.4, 0.35], "O199": [0.32, -1.92, 1.3], "O136": [2.15, -0.01, 0.72], "S33": [-1.13, 0.91, -2.1], "S30": [0.44, -1.84, -2.09], "Al64": [2.11, -1.48, 1.6], "O158": [-2.64, 1.07, 1.43], "Al49": [-0.67, -2.14, 2.78], "Al82": [2.76, 1.37, 1.5], "O146": [-0.72, 3.36, 1.11], "Al85": [-2.13, 2.58, 2.01], "S18": [-2.73, -1.86, -2.12], "O134": [2.41, 3.05, 1.08], "O129": [1.69, -1.59, 3.36], "O154": [2.33, 1.32, 3.23], "O126": [-2.39, -2.46, 2.51], "O149": [-1.2, -0.95, 4.0], "Al51": [-4.02, 0.08, 1.8], "Al90": [1.0, 4.03, 1.58], "O168": [3.15, -2.9, 1.21], "O137": [3.97, -0.78, 2.53], "Al99": [2.51, -0.2, 4.1], "O118": [-1.65, 2.69, 3.71], "O121": [-4.5, -1.49, 1.16], "O119": [0.14, -3.48, 3.56], "O115": [0.86, 3.7, 3.28], "Al97": [-4.07, -2.91, 2.08], "Al63": [2.77, -4.65, 1.6], "O152": [1.33, -5.38, 1.04], "Al87": [2.02, -3.24, 4.2], "O135": [3.67, -2.63, 4.75]}, "top, those over 0.1 Å from the start": {"H213": [0.0, 0.0, 0.0], "H211": [0.03, -0.86, 0.6], "H212": [1.17, 0.11, 0.33], "O199": [0.31, -1.76, 1.32], "Al64": [2.08, -1.54, 1.7], "Al82": [2.83, 1.38, 1.59], "O129": [1.73, -1.6, 3.46], "Al99": [2.45, -0.18, 4.18]}, "end, those over 0.1 Å from the start": {"H213": [0.07, 0.93, 2.31], "H211": [-0.39, 0.72, 1.76], "H212": [-0.42, -1.99, 0.28], "O199": [0.06, -2.01, 1.11], "O136": [2.14, -0.1, 0.62], "S33": [-0.93, 0.92, -2.01], "S30": [0.65, -1.81, -2.03], "Al64": [1.82, -1.58, 1.39], "O158": [-2.69, 1.05, 1.32], "Al82": [2.72, 1.25, 1.5], "O146": [-0.82, 3.4, 1.06], "S18": [-2.52, -1.82, -2.01], "O134": [2.34, 2.95, 1.06], "O129": [1.39, -1.63, 3.13], "O154": [2.29, 1.16, 3.22], "Al90": [0.93, 3.95, 1.54], "O168": [3.0, -2.93, 1.17], "O137": [3.88, -0.8, 2.59], "Al99": [2.52, -0.49, 4.02], "O118": [-1.73, 2.65, 3.66], "O119": [0.01, -3.56, 3.51], "O115": [0.8, 3.59, 3.23], "Al87": [1.77, -3.29, 4.13], "O135": [3.19, -2.36, 4.72]}}, "other_routes_in_r²SCAN": ["Its top lies 0.25 eV under the given one's, and in it O152–H212 also forms and O199–H212 doesn't change as named."], "run_times": ["r²SCAN relaxation in our DFT code (210 atoms): 71 s on 16 vCPUs (AMD EPYC).", "r²SCAN single point with a search for lower states in our DFT code, 4 runs (210 to 212 atoms): 210 to 875 s each on 16 vCPUs (AMD EPYC, Intel Xeon).", "sketches of the reaction's routes from a model of springs: 5 s on 2 vCPUs (AMD EPYC).", "searches for saddles and their ends with a learned potential, and not DFT (212 atoms): 63 s on one shared H100.", "r²SCAN single point in our DFT code, 2 runs (212 atoms): 30 to 38 s each on 16 vCPUs (Intel Xeon, Intel Xeon 6975P-C).", "r²SCAN relaxation of a reaction's end in our DFT code, 5 runs (212 atoms): 91 to 201 s each on 16 vCPUs (AMD EPYC, Intel Xeon).", "search of the reaction's routes with the learned potential PET-MAD (212 atoms): 1,170 s on 16 vCPUs (AMD EPYC).", "r²SCAN elastic band in our DFT code, 3 runs (212 atoms): 1,189 to 1,645 s each on 16 vCPUs (AMD EPYC, Intel Xeon).", "r²SCAN relaxation of a reaction's end in our DFT code (212 atoms): 24 s on one H100.", "HSE06 relaxation in our DFT code (210 atoms): 489 s on 16 vCPUs (AMD EPYC).", "HSE06 single point with a search for lower states in our DFT code (210 atoms): 40 s on one H200.", "HSE06 relaxation of a reaction's end in our DFT code, 2 runs (212 atoms): 612 to 657 s each on 16 vCPUs (AMD EPYC).", "HSE06 elastic band in our DFT code (212 atoms): 7,505 s on 16 vCPUs (Intel Xeon).", "HSE06 single point with a search for lower states in our DFT code, 3 runs (212 atoms): 34 to 36 s each on one H100.", "HISS single point with a search for lower states in our DFT code, 3 runs (212 atoms): 56 to 58 s each on one H100.", "HISS single point with a search for lower states in our DFT code (210 atoms): 93 s on one H200.", "RPBE single point with a search for lower states in our DFT code, 4 runs (210 to 212 atoms): 53 to 114 s each on 16 vCPUs (AMD EPYC, Intel Xeon).", "r²SCAN displacements of hydrogen in our DFT code, 3 runs (212 atoms): 310 to 547 s each on 16 vCPUs (AMD EPYC, Intel Xeon)."]}